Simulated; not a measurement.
{"formula": "Ba3Y2OsO9", "space_group": "P-3m1", "property": "band gap", "method": {"name": "HSE06, without phonons or spin–orbit coupling", "program": "dft", "known_error": "In our one test on a magnet of a 4d or 5d metal HSE06's gap was about 2 eV wider than the measured one, and in 44 magnetic insulators of 3d metals it missed by 0.7 eV on average."}, "notes": ["The least direct gap is taken within one spin.", "HSE06 with spin–orbit coupling isn't set up here for magnets.", "Spin–orbit coupling, which is left out, may change this gap.", "The remaining notes are on the crystal's structure and ground state.", "Without a U, r²SCAN can turn an insulating oxide or halide with moments into a metal.", "The magnetic orders were compared without spin–orbit coupling, which is strong on Os, and can change which is lowest.", "r²SCAN can give a metal moments that are too large, or that the real one lacks, and can choose the wrong order."], "caution": "Some of these results are doubtful; see the notes after them.", "values": {"band_gap_eV": 0.9, "gap_type": "indirect", "valence_top_at": "L", "conduction_bottom_at": "Γ", "least_direct_gap_eV": 1.16, "least_direct_gap_at": "L", "band_gap_with_spin_orbit_eV": null}, "structure": {"cell": {"a": 6.025, "c": 7.345}, "sites": [["Ba", "1a", 0, 0, 0], ["Ba", "2d", "1/3", "2/3", 0.3153], ["Y", "2d", "1/3", "2/3", 0.8276], ["Os", "1b", 0, 0, 0.5], ["O", "3e", 0.5, 0, 0], ["O", "6i", 0.1516, 0.8484, 0.6489]], "relaxed_in": "r²SCAN", "starting_structure": "a guess, made by putting other elements into another crystal's structure, and relaxing or resizing it with learned potentials"}, "ground_state": {"method": "r²SCAN", "program": "dft", "energy_above_hull_meV_per_atom": 6, "band_gap_eV": 0.0, "band_gap_with_spin_orbit_eV": 0.0, "magnetic_order": "ferromagnetic", "kind_of_order_is_decided_in_this_method": false}, "notes_on_the_results": {"notes": ["Both edges belong to the majority spin.", "HSE06's state is the lower of two that were found with the d or f orbitals filled differently, by 15 meV per atom.", "HSE06 can hold up moments and open a false gap in a compound of a 4d or 5d metal that is really a metal, as many ruthenates and molybdates are.", "The structure was relaxed as a metal's, since r²SCAN leaves it no gap.", "The remaining notes are on the crystal's structure and ground state.", "The magnetic order is undecided, since the lowest states are too close to rank with confidence.", "The Os ions lie on a symmetry axis and, by a rough count from the net moment, may have their d level partly filled. Uniform strains that split it led to no clearly lower state, but no run started from a Jahn–Teller distortion that alternates from ion to ion. So r²SCAN could have missed a gap that needs such a distortion, or an order of the orbitals or charges.", "The ground state's Fermi level lies about 0.5 eV above a gap of about 0.5 eV, with 2 electrons between them for every 15 atoms, and about 0.2 eV below a gap of about 0.5 eV, with 1 hole between them for every 15 atoms.", "Spin–orbit coupling takes the ground state's density of states at the Fermi level from 0.38 to 0.25 per eV per atom."]}, "run_times": {"this_property": ["HSE06 single point with band energies (15 atoms, 100 k-points, bands at 7 k-points, spin-polarised): 4.8 min on 16 vCPUs (AMD EPYC).", "PBEsol+U single point, 2 runs (15 atoms, 18 k-points, spin-polarised): 14 s to 2.3 min each on 4 vCPUs (Intel Xeon).", "PBEsol+U search for the lowest filling of the orbitals (15 atoms, 18 k-points, spin-polarised, light settings): 2.6 min on 4 vCPUs (Intel Xeon).", "PBEsol+U single point, 2 runs (15 atoms, 18 k-points, spin-polarised): 16 to 19 s each on 4 vCPUs (Intel Xeon).", "HSE06 single point with band energies (15 atoms, 100 k-points, bands at 7 k-points, spin-polarised): 79 s on 32 vCPUs (AMD EPYC).", "Together these used 2.4 vCPU-hours."]}}